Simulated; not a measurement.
{"series": "Capture at the levels of Be_In in bixbyite In₂O₃", "what_changes": "the charge", "about": "These values are gathered from the members' own records, and the series may have further members that aren't given here. A pair of members is compared in the methods that have both. The methods disagree on it if two put it in opposite orders, each by more than any stated margin, and it's otherwise too close to tell if one is within that margin. Signs are counted likewise. A percentage is null where the mean size is within the margin. Agreement between methods doesn't show that they're right.", "quantities": [{"quantity": "the level above the valence band, in eV", "methods_and_checks": ["DFT, in supercells of 120 to 224 sites, with the screened hybrid HSE06, r²SCAN with 1/ε∞ of exact exchange (DD-r²SCAN), the middle-range hybrid HISS and plain r²SCAN. Each has its own band edges and its own curves, along the line between the two charges' minima. A small v is a vacancy. HSE06's levels passed their lab check, missing 55 measured ones, mostly in Si, Ge and GaN, by 0.13 eV on average (10% of the gap), while HISS's and r²SCAN's failed it. HSE06's differences within a host missed by 0.14 eV, nearly their own mean size, its only three in oxides were about 0.4 eV too shallow, and no gate oxide or silicon nitride was checked."], "members": [{"member": "(+1/0)", "note": "It lies on site 2 of In's 2 kinds (6 O at a mean 2.19 Å in the crystal). Its own record has further notes. The search for starts, in HSE06 or r²SCAN, met a state well under its own lowest Be_In(+1), at this charge or another, in which the host had rearranged further or another defect had formed. That state wasn't taken as a start. The search for starts, in HSE06 or r²SCAN, met a state well under its own lowest Be_In(0), at this charge or another, in which the host had rearranged further or another defect had formed. That state wasn't taken as a start.", "HSE06": 0.87, "DD-r²SCAN": 1.44, "HISS": 1.38, "r²SCAN": 0.26}, {"member": "(0/-1)", "note": "It lies on site 2 of In's 2 kinds (6 O at a mean 2.19 Å in the crystal). Its own record has further notes. The search for starts, in HSE06 or r²SCAN, met a state well under its own lowest Be_In(0), at this charge or another, in which the host had rearranged further or another defect had formed. That state wasn't taken as a start.", "HSE06": 1.14, "DD-r²SCAN": 1.72, "HISS": 1.66, "r²SCAN": 0.52}], "agreement": {"margin": 0.03, "all methods": {"on_each_member's_sign": {"agree": 2, "disagree": 0}, "on_each_pair's_order": {"disagree": 0}}, "DD-r²SCAN against HSE06": {"on_each_member's_sign": {"agree": 2, "disagree": 0}, "on_each_pair's_order": {"disagree": 0}, "mean_difference": 0.575, "mean_absolute_difference_as_percent_of_the_mean_size": 57.2, "mean_absolute_difference_in_changes_between_members_as_percent_of_their_mean_size": 3.7}, "HISS against HSE06": {"on_each_member's_sign": {"agree": 2, "disagree": 0}, "on_each_pair's_order": {"disagree": 0}, "mean_difference": 0.515, "mean_absolute_difference_as_percent_of_the_mean_size": 51.2, "mean_absolute_difference_in_changes_between_members_as_percent_of_their_mean_size": 3.7}, "r²SCAN against HSE06": {"on_each_member's_sign": {"agree": 2, "disagree": 0}, "on_each_pair's_order": {"disagree": 0}, "mean_difference": -0.615, "mean_absolute_difference_as_percent_of_the_mean_size": 61.2, "mean_absolute_difference_in_changes_between_members_as_percent_of_their_mean_size": 3.7}}}, {"quantity": "the mean of the two charges' relaxation energies, in eV", "methods_and_checks": ["DFT, in supercells of 120 to 224 sites, with the screened hybrid HSE06, r²SCAN with 1/ε∞ of exact exchange (DD-r²SCAN), the middle-range hybrid HISS and plain r²SCAN. Each has its own band edges and its own curves, along the line between the two charges' minima. A small v is a vacancy. These missed their lab check: 20 in HSE06, mostly in GaN, were too large by 0.17 eV on average (53% of their mean), as an offset and not a factor, though changes within a host were good to 28%."], "members": [{"member": "(+1/0)", "note": "It lies on site 2 of In's 2 kinds (6 O at a mean 2.19 Å in the crystal). Its own record has further notes. HSE06's and r²SCAN's rest on an extended curve.", "HSE06": 1.04, "DD-r²SCAN": 1.16, "HISS": 1.26, "r²SCAN": 0.61}, {"member": "(0/-1)", "note": "It lies on site 2 of In's 2 kinds (6 O at a mean 2.19 Å in the crystal). Its own record has further notes. r²SCAN's rests on an extended curve.", "HSE06": 1.03, "DD-r²SCAN": 1.16, "HISS": 1.26, "r²SCAN": 0.69}], "agreement": {"margin": 0.03, "all methods": {"on_each_member's_sign": {"agree": 2, "disagree": 0}, "on_each_pair's_order": {"agree": 0, "disagree": 0}}, "DD-r²SCAN against HSE06": {"on_each_member's_sign": {"agree": 2, "disagree": 0}, "on_each_pair's_order": {"agree": 0, "disagree": 0}, "mean_difference": 0.125, "mean_absolute_difference_as_percent_of_the_mean_size": 12.1, "mean_absolute_difference_in_changes_between_members_as_percent_of_their_mean_size": null}, "HISS against HSE06": {"on_each_member's_sign": {"agree": 2, "disagree": 0}, "on_each_pair's_order": {"agree": 0, "disagree": 0}, "mean_difference": 0.225, "mean_absolute_difference_as_percent_of_the_mean_size": 21.7, "mean_absolute_difference_in_changes_between_members_as_percent_of_their_mean_size": null}, "r²SCAN against HSE06": {"on_each_member's_sign": {"agree": 2, "disagree": 0}, "on_each_pair's_order": {"agree": 0, "disagree": 0}, "mean_difference": -0.385, "mean_absolute_difference_as_percent_of_the_mean_size": 37.2, "mean_absolute_difference_in_changes_between_members_as_percent_of_their_mean_size": null}}}, {"quantity": "the classical barrier to capturing an electron, in eV, where the level is in the gap and the curves give one under 2.5", "methods_and_checks": ["DFT, in supercells of 120 to 224 sites, with the screened hybrid HSE06, r²SCAN with 1/ε∞ of exact exchange (DD-r²SCAN), the middle-range hybrid HISS and plain r²SCAN. Each has its own band edges and its own curves, along the line between the two charges' minima. A small v is a vacancy. These missed their lab check: half of 16 in HSE06 were 0.12 to 2.3 eV where the measured activation energy is under 0.09, so a high one doesn't show that the real capture is slow."], "members": [{"member": "(+1/0)", "note": "It lies on site 2 of In's 2 kinds (6 O at a mean 2.19 Å in the crystal). Its own record has further notes. HSE06's and DD-r²SCAN's rest on an extended curve.", "HSE06": 0.07}, {"member": "(0/-1)", "note": "It lies on site 2 of In's 2 kinds (6 O at a mean 2.19 Å in the crystal). Its own record has further notes.", "HSE06": 0.02, "DD-r²SCAN": 0.07, "HISS": 0.06, "r²SCAN": 0.01}]}, {"quantity": "the classical barrier to capturing a hole, in eV, where the level is in the gap and the curves give one under 2.5", "methods_and_checks": ["DFT, in supercells of 120 to 224 sites, with the screened hybrid HSE06, r²SCAN with 1/ε∞ of exact exchange (DD-r²SCAN), the middle-range hybrid HISS and plain r²SCAN. Each has its own band edges and its own curves, along the line between the two charges' minima. A small v is a vacancy. These missed their lab check: half of 16 in HSE06 were 0.12 to 2.3 eV where the measured activation energy is under 0.09, so a high one doesn't show that the real capture is slow."], "members": [{"member": "(+1/0)", "note": "It lies on site 2 of In's 2 kinds (6 O at a mean 2.19 Å in the crystal). Its own record has further notes. HSE06's, DD-r²SCAN's, HISS's and r²SCAN's rest on an extended curve.", "HSE06": 0.0, "DD-r²SCAN": 0.03, "HISS": 0.01, "r²SCAN": 0.05}, {"member": "(0/-1)", "note": "It lies on site 2 of In's 2 kinds (6 O at a mean 2.19 Å in the crystal). Its own record has further notes. HSE06's, DD-r²SCAN's, HISS's and r²SCAN's rest on an extended curve.", "HSE06": 0.01, "HISS": 0.05, "r²SCAN": 0.0}]}]}